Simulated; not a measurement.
{"formula": "Sc2Se3", "space_group": "Fddd", "property": "Seebeck coefficient against doping and temperature", "of": {"carriers": "electrons"}, "method": {"name": "Boltzmann equation at a constant relaxation time, on HSE06's bands with spin–orbit coupling, as our own script fitted them to its levels and r²SCAN's", "program": "The DFT code and BoltzTraP2 26.3.1", "known_error": "In our tests on 16 doped crystals with gaps under 1 eV in r²SCAN, it missed 66 measured coefficients by 20 μV/K in the median, and nine in ten by under 70. Our checks add no k-points between the lines that a note describes, so a value can occasionally be off by several times what they show, above all where many bands cross near an edge, as in a supercell."}, "notes": ["Each mass is that of one parabolic band with as many electrons and the same conductivity or Seebeck coefficient.", "The values without an axis are for grains of all orientations side by side.", "While one sign of carrier conducts, the coefficient depends on how the relaxation time changes with energy, and not on its length. The second set of values has scattering in proportion to the density of states, which in doped crystals missed measurements by more, nearly always falling short, and sometimes had the wrong sign.", "The highest power factor is sought among the dopings of 10¹⁷ to 10²¹ per cm³ that give the coefficient the carriers' own sign, and leave the Fermi level within 0.5 eV of the gap.", "Doping only moves the Fermi level in the static crystal's bands, which is crude at 10²¹ per cm³. Phonon drag and polarons are left out, and whether the crystal can be so doped or so heated isn't calculated."], "structure": {"origin_choice": 2, "cell": {"a": 7.724, "b": 10.88, "c": 23.077}, "sites": [["Sc", "16g", 0.125, 0.125, 0.042], ["Sc", "16g", 0.125, 0.125, 0.3762], ["Se", "16e", 0.3704, 0.125, 0.125], ["Se", "32h", 0.1198, 0.3722, 0.2066]], "relaxed_in": "r²SCAN", "starting_structure": "a calculated one from the Materials Project"}, "values": {"net_doping_per_cm3": [1e+18, 1e+19, 1e+20, 1e+21], "seebeck_coefficient_microvolt_per_K": {"300 K": [-507, -311, -135, -30], "600 K": [-598, -400, -210, -64], "900 K": [-648, -452, -257, -93]}, "seebeck_coefficient_with_scattering_by_density_of_states_microvolt_per_K": {"300 K": [-451, -258, -96, -15], "600 K": [-545, -348, -162, -32], "900 K": [-595, -399, -208, -51]}, "seebeck_coefficient_by_axis_microvolt_per_K": {"a": {"300 K": [-514, -318, -139, -34], "600 K": [-604, -407, -216, -67], "900 K": [-655, -458, -264, -97]}, "b": {"300 K": [-498, -303, -132, -26], "600 K": [-593, -396, -207, -59], "900 K": [-644, -448, -254, -89]}, "c": {"300 K": [-510, -314, -135, -31], "600 K": [-596, -398, -206, -64], "900 K": [-645, -448, -254, -93]}}, "conductivity_over_relaxation_time_1e18_per_ohm_m_s": {"300 K": [0.066, 0.66, 6.4, 50], "600 K": [0.062, 0.61, 6.0, 48], "900 K": [0.057, 0.57, 5.6, 47]}, "conductivity_over_relaxation_time_by_axis_1e18_per_ohm_m_s": {"a": {"300 K": [0.065, 0.65, 6.6, 57], "600 K": [0.064, 0.64, 6.3, 56], "900 K": [0.061, 0.61, 6.1, 54]}, "b": {"300 K": [0.072, 0.71, 6.6, 50], "600 K": [0.064, 0.64, 6.2, 48], "900 K": [0.058, 0.58, 5.7, 46]}, "c": {"300 K": [0.06, 0.6, 6.0, 42], "600 K": [0.057, 0.56, 5.5, 42], "900 K": [0.052, 0.52, 5.0, 41]}}, "undoped_seebeck_coefficient_microvolt_per_K": {"600 K": -99, "900 K": -88}, "undoped_seebeck_coefficient_with_scattering_by_density_of_states_microvolt_per_K": {"600 K": 341, "900 K": 212}, "undoped_seebeck_coefficient_by_axis_microvolt_per_K": {"a": {"600 K": -148, "900 K": -136}, "b": {"600 K": -114, "900 K": -86}, "c": {"600 K": -34, "900 K": -37}}, "undoped_conductivity_over_relaxation_time_1e18_per_ohm_m_s": {"600 K": 2.4e-05, "900 K": 0.0029}, "undoped_conductivity_over_relaxation_time_by_axis_1e18_per_ohm_m_s": {"a": {"600 K": 2.4e-05, "900 K": 0.003}, "b": {"600 K": 2.5e-05, "900 K": 0.003}, "c": {"600 K": 2.3e-05, "900 K": 0.0028}}, "undoped_carriers_of_each_sign_per_cm3": {"600 K": 210000000000000.0, "900 K": 2.7e+16}, "fermi_level_above_the_conduction_band_bottom_eV": {"300 K": [-0.08, -0.02, 0.06, 0.29], "600 K": [-0.23, -0.11, 0.03, 0.28], "900 K": [-0.39, -0.22, -0.02, 0.27]}, "conductivity_mass_in_electron_masses": {"300 K": [0.43, 0.43, 0.44, 0.57], "600 K": [0.46, 0.46, 0.47, 0.58], "900 K": [0.49, 0.49, 0.5, 0.6]}, "seebeck_mass_in_electron_masses": {"300 K": [1.1, 1.1, 1.1, 1.0], "600 K": [1.1, 1.1, 1.1, 1.1], "900 K": [1.1, 1.1, 1.1, 1.1]}, "highest_power_factor_over_relaxation_time_1e10_W_per_m_K2_s": {"300 K": 12, "600 K": 29, "900 K": 47}, "doping_at_that_power_factor_per_cm3": {"300 K": 1e+20, "600 K": 2e+20, "900 K": 4e+20}, "seebeck_coefficient_at_that_power_factor_microvolt_per_K": {"300 K": -133, "600 K": -150, "900 K": -154}, "gap_of_these_bands_eV": 1.3}, "ground_state": {"method": "r²SCAN", "program": "dft", "energy_above_hull_meV_per_atom": 0, "magnetic_order": "none"}, "notes_on_the_results": {"notes": ["The bands are r²SCAN's, corrected by a fit to HSE06's own levels at 34 k-points. Near the edges the fit misses a point that is left out of it by about 1 meV, on average.", "The bands have a gap of 1.30 eV, against a gap of 0.84 eV in r²SCAN with spin–orbit coupling.", "Within 0.3 eV of their bottom, the conduction bands have minima at the zone-boundary point k = (0, 1, 0) (one valley, shared by 2 bands) and at Γ (one valley, 0.02 eV higher). Here k is in the reciprocal axes of the conventional cell. Valleys with a barrier of under 15 meV between them count as one. Where two bands cross, the interpolation can make the crossing look like a valley.", "The sums count the calculated bands' states within 1.2 eV of the band edges, with BoltzTraP2's limit on the Fermi function's argument (fd._FD_XMAX) set to 60. For the second set, our script finds the mean squared velocity at each energy in bins of 0.005 meV, on up to eight randomly shifted k-meshes.", "BoltzTraP2 interpolated the bands from 819 k-points that symmetry leaves distinct, and misses further points near the edges by about 1 meV. The crystal's lattice planes lie up to 11.5 Å apart, so each k-point near a band edge was put on a line of 16 across the zone, at right angles to those planes. As a check, the sums were repeated with lines of half as many, and with a Fourier series that is smoother from one line to the next, each time with other random shifts. That changes the given tables of Seebeck coefficients and conductivities by 3% or less, with a coefficient's size taken as at least 86 μV/K and at most 500.", "The undoped values hang on the gap, and the coefficient above all on the assumption that electrons and holes have the same relaxation time. At 600 and 900 K the two sets disagree even in its sign, so the bands alone don't settle it. At 600 and 900 K they hold only for a perfect crystal, since a real one's defects can outnumber so few carriers. At 300 K so few carriers cross the gap that they aren't given.", "The remaining notes are on the crystal's structure and ground state.", "At its size, the gap in r²SCAN is typically 20 to 40% too narrow, by our tests, and can be under half the real one."]}, "run_times": {"this_property": ["r²SCAN+SOC single point with band energies, 19 runs (20 atoms, 48 k-points): from 26 s (bands at 4 k-points) to 7.2 min (bands at 51 k-points) on 16 vCPUs, summing to 41 min.", "Gaussian-process model of a hybrid's correction to the bands, 3 runs: 2 s each on 4 vCPUs, summing to 6 s.", "HSE06+SOC single point with band energies, 5 runs (20 atoms, 9 k-points, bands at 6 k-points, light settings): 2.0 to 2.6 min each on 32 vCPUs (AMD EPYC), summing to 12 min.", "BoltzTraP2, band interpolation and Boltzmann transport, 3 runs (20 atoms, 11 bands): from 10 s to 12 s (both of those: 819 irreducible k-points) on 4 vCPUs (AMD EPYC), summing to 33 s.", "BoltzTraP2, band interpolation and search for valleys (20 atoms, 11 bands, 216 irreducible k-points): 2 s on 4 vCPUs (AMD EPYC).", "Together these used 18 vCPU-hours."]}}